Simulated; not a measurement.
{"formula": "Ba4La2RuSbO12", "space_group": "C2/m", "property": "magnetic ground state among collinear orders", "method": {"name": "r²SCAN", "program": "dft", "known_error": "On insulators without a U in our tests, it told rightly whether a magnet has a net moment or is an antiferromagnet in 124 of 135, missed measured ordered moments by 0.4 μB on average, and gave an order to 9 of 22 that really have none. Its competing phases and elements may have used one too. Put on one zero, their energies agreed within 0.13 meV per atom in nine of ten, but about one magnetic run in fifty ended in another state."}, "notes": ["The moments are spins alone, and a site's is that within a sphere whose radius is about 0.4 of its atom's shortest bond. That holds only a third to three quarters of a 4d or 5d ion's spin.", "A label such as O1 counts that element's sites, in the structure's order.", "The values with spin–orbit coupling rest on a further run, with no atom moved and the spins started along c. All the others leave it out.", "The magnetic orders were compared without spin–orbit coupling, which is strong on Ru, and can change which is lowest."], "caution": "Some of these results are doubtful; see the notes after them.", "structure": {"cell": {"a": 10.494, "b": 6.062, "c": 10.58, "beta": 108.97}, "sites": [["Ba", "4i", 0.1222, 0, 0.371], ["Ba", "4i", 0.3707, 0, 0.1155], ["La", "4i", 0.2511, 0, 0.7482], ["Ru", "2a", 0, 0, 0], ["Sb", "2d", 0, 0.5, 0.5], ["O", "4i", 0.0932, 0, 0.8659], ["O", "4i", 0.4212, 0, 0.6479], ["O", "8j", 0.1245, 0.2279, 0.1009], ["O", "8j", 0.131, 0.2678, 0.5952]], "relaxed_in": "r²SCAN", "starting_structure": "a calculated one from the Materials Project"}, "values": {"magnetic_order": "antiferromagnetic", "kind_of_order_is_decided_in_this_method": true, "net_moment_μB_per_formula_unit": 0.0, "site_moments_μB": {"Ru": [1.62, -1.62], "O1": [0.1, -0.1], "O3": [0.1, -0.1]}, "with_spin_orbit": {"sizes_of_spin_moments_μB": {"Ru": 1.61}}, "without_it_on_the_same_k_points": {"sizes_of_spin_moments_μB": {"Ru": 1.62}}, "list_of_orders": [{"order": "the ground state's order (spins opposed in 2/3 of the Ru–Ru pairs at 6.06 Å and all at 10.58 Å)", "energy_meV_per_magnetic_atom": -17.6}, {"order": "spins opposed in 2/3 of the Ru–Ru pairs at 6.06 Å and none at 10.58 Å", "energy_meV_per_magnetic_atom": -17.6}, {"order": "spins opposed in none of the Ru–Ru pairs at 6.06 Å and all at 10.58 Å", "energy_meV_per_magnetic_atom": 0.0}, {"order": "parallel spins", "energy_meV_per_magnetic_atom": 0}]}, "ground_state": {"method": "r²SCAN", "program": "dft", "energy_above_hull_meV_per_atom": 0}, "notes_on_the_results": {"notes": ["By their coarse meshes of k-points, the list's energies can be several meV off.", "The crystal's relaxation began in space group P-1 with 20 atoms in the primitive cell, and ended within 0.03 Å of the higher symmetry of space group C2/m.", "Spins are opposed in 2/3 of the Ru–Ru pairs at 6.06 Å. With its spins parallel, the net moment is 3.00 μB per formula unit, which counts the spin outside the spheres too.", "This is the lowest state found from seven collinear starts. The list's distances and energies, per Ru, are from rougher runs with fewer k-points, on the structure relaxed from parallel spins. With the two compared states relaxed and with the full k-points, this state lies 17.7 meV per Ru below parallel spins. The list leaves out the state without moments, which lies at +1161.", "By our own fit to the orders' energies, the Ru–Ru pairs at 6.06 Å favour opposed spins, yet this order has 1/3 of them parallel. So a non-collinear order, which this search leaves out, is likely to be lower.", "Without a U, the gap in r²SCAN of a compound with moments on an open d shell can be several times too narrow."]}}